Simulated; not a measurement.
{"formula": "CdB5O7F3", "space_group": "Cmc2_1", "property": "orbital make-up of the electronic states", "method": {"name": "r²SCAN, with Löwdin's projections of the states", "program": "our DFT code", "known_error": "In our tests on 61 crystals, our DFT code and VASP agreed within 0.05 eV on a centre and 1 point on a share nine times in ten, but another choice of orbitals often changes a share by 10 to 60% of itself, and typically moves a centre by 0.1 eV, or by 0.3 for an early metal's d and 0.7 for a metal's p."}, "notes": ["Our DFT code projects the states on free atoms' orbitals, made orthogonal by Löwdin's method, and our own script averages over energy, so counts and shares are approximate.", "A shell's centre is the mean energy of the middle 80% of its filled states, over all its element's atoms, and its marks are the means around their 10% and 90% points. Its count includes its share of the bonds, so a formally empty shell has one too.", "What a shell has below the lowest energy that is counted, as in the 2s bands of N, O and F, is left out, so its count can be short.", "In our tests against measurement (in arXiv:1505.05245 and arXiv:2007.11150), r²SCAN put the d states of Zn and Cd 1.6 to 3.2 eV too high.", "Energies are from the valence-band top, and states are counted down to −12 eV, or −17 for Cd 4d. A shell may have gaps between its marks, so its centre is a mean and needn't be a level. Weight in a distant band can pull a mark far out, and the centre too.", "The shares of the highest filled and the lowest empty state are means over any states that are degenerate with them. Those within 0.3 eV can differ, since a flatter band nearby can outweigh that state.", "The remaining notes are on the crystal's structure and ground state.", "The gap in r²SCAN is typically 20 to 30% too narrow, by our tests."], "caution": "Some of these results are doubtful; see the notes after them.", "values": {"filled_shells": {"Cd 4d": {"electrons_per_atom": 10.0, "centre_eV": -5.84, "lower_mark_eV": -6.7, "upper_mark_eV": -4.4}, "B 2p": {"electrons_per_atom": 1.0, "centre_eV": -5.21, "lower_mark_eV": -7.6, "upper_mark_eV": -2.2}, "O 2p": {"electrons_per_atom": 4.9, "centre_eV": -3.05, "lower_mark_eV": -7.6, "upper_mark_eV": -0.5}, "F 2p": {"electrons_per_atom": 5.6, "centre_eV": -3.58, "lower_mark_eV": -6.7, "upper_mark_eV": -1.6}}, "shares_within_0.3_eV_of_the_valence_band_top_percent": {"O 2p": 91, "F 2p": 6, "Cd 4d": 1, "the rest": 1}, "shares_within_0.3_eV_of_the_conduction_band_bottom_percent": {"O 2p": 7, "B 2p": 3, "F 2p": 2, "the rest": 87}, "shares_of_the_highest_filled_state_percent": {"O 2p": 94, "F 2p": 5, "the rest": 1}, "shares_of_the_lowest_empty_state_percent": {"O 2p": 6, "F 2p": 2, "B 2p": 1, "the rest": 91}}, "structure": {"cell": {"a": 9.914, "b": 8.341, "c": 7.779}, "sites": [["Cd", "4a", 0, 0.2339, 0], ["B", "4a", 0, 0.1746, 0.3861], ["B", "8b", 0.1326, 0.369, 0.5853], ["B", "8b", 0.2354, 0.2342, 0.3323], ["O", "4a", 0, 0.3194, 0.504], ["O", "8b", 0.1157, 0.1726, 0.2766], ["O", "8b", 0.1437, 0.2962, 0.7543], ["O", "8b", 0.2431, 0.3258, 0.476], ["F", "4a", 0, 0.0378, 0.4976], ["F", "8b", 0.1299, 0.4614, 0.1021]], "relaxed_in": "r²SCAN", "starting_structure": "a guess, made by putting other elements into another crystal's structure, and relaxing or resizing it with learned potentials"}, "ground_state": {"method": "r²SCAN", "program": "our DFT code", "energy_above_hull_meV_per_atom": 0, "magnetic_order": "none"}, "notes_on_the_results": {"notes": ["The rest of the states lies in shells that aren't named, such as most elements' outer s, or in no orbital, as between the atoms. At the conduction-band bottom it is so large that the named shells are a poor description. Most metals' empty p shells aren't projected on, so their neighbours' counts and shares take in part of that weight."]}, "run_times": {"this_property": ["Our DFT code, r²SCAN single point with density of states (32 atoms, 4×4×4 k-mesh, 567-point k-mesh for the density of states): 87 s on 16 vCPUs (Intel Xeon)."]}}